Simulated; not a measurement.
{"formula": "SnTa2O6", "space_group": "C2/m", "property": "phonon spectrum", "method": {"name": "harmonic phonons by finite displacements in r²SCAN", "program": "Our DFT code for the forces and phonopy 4.13 for the interpolation, with our own scripts for the force constants and sums", "known_error": "In our tests of r²SCAN, 11 of 136 crystals with a measured structure had an imaginary mode, and in 7 crystals whose lowest mode was at 20i to 73i cm⁻¹, VASP's lay within 9 cm⁻¹ of it."}, "notes": ["The force constants are from frozen waves at 6 distinct wavevectors, on a superlattice that is at least 7 Å across.", "The LO–TO splitting is from Born charges and ε∞ found by perturbation theory in our DFT code with r²SCAN.", "The optical frequencies at Γ are without the shift of the longitudinal modes.", "The zone's boundary is listed only where a wave doubles the cell.", "The dispersion's lines are in the reciprocal axes of the conventional cell, and run from Γ up to the wave that doubles the primitive cell. A point with * is interpolated, which is least sure for the lowest branches, and can make a real mode imaginary. At ζ = 0 the longitudinal modes have their shift for that direction. On a superlattice under 10 Å across, a low mode with * can be off by half or more, as one was in our test of HfVGe.", "A negative frequency is an imaginary one.", "Wavevectors q are in the reciprocal axes of the conventional cell.", "The values leave out spin–orbit coupling.", "The remaining notes are on the crystal's structure and ground state.", "The gap in r²SCAN is typically 20 to 30% too narrow, by our tests."], "caution": "Some of these results are doubtful; see the notes after them.", "structure": {"cell": {"a": 9.992, "b": 3.847, "c": 7.475, "beta": 114.89}, "sites": [["Sn", "2a", 0, 0, 0], ["Ta", "4i", 0.1765, 0, 0.6187], ["O", "4i", 0.0126, 0, 0.6768], ["O", "4i", 0.3002, 0, 0.4361], ["O", "4i", 0.3273, 0, 0.8654]], "relaxed_in": "r²SCAN", "starting_structure": "a calculated one from the Open Quantum Materials Database"}, "values": {"has_imaginary_modes": true, "most_imaginary_frequency_cm-1": -160, "most_imaginary_at": "q = (1/2, 1/2, 1/2)", "highest_frequency_cm-1": 858, "optical_frequencies_at_gamma_cm-1": [-102, -42, 92, 114, 133, 147, 160, 182, 190, 257, 257, 282, 283, 287, 360, 448, 473, 502, 529, 614, 690, 708, 779, 820], "highest_longitudinal_frequency_at_gamma_cm-1": 841, "frequencies_at_zone_boundary_cm-1": {"q = (1/2, 1/2, 1/2)": [-160, 50, 70, 94, 100, 123, 142, 155, 173, 193, 197, 223, 225, 272, 319, 338, 379, 386, 410, 438, 451, 660, 663, 676, 689, 847, 856], "q = (1/2, 1/2, 0)": [-155, 38, 53, 71, 89, 103, 120, 162, 168, 177, 178, 236, 243, 283, 286, 338, 368, 374, 412, 420, 475, 620, 658, 691, 718, 849, 852], "q = (0, 0, 1/2)": [-117, 42, 54, 57, 69, 105, 120, 123, 151, 178, 223, 224, 236, 253, 281, 282, 301, 383, 452, 499, 529, 540, 673, 690, 693, 816, 844], "q = (1, 0, 1/2)": [-104, -23, 54, 70, 84, 99, 112, 141, 160, 170, 212, 213, 241, 258, 273, 283, 326, 394, 458, 464, 488, 528, 681, 690, 763, 776, 838], "q = (1, 0, 0)": [-103, 39, 48, 65, 68, 96, 99, 140, 166, 169, 180, 181, 214, 259, 279, 286, 332, 356, 466, 483, 490, 528, 632, 690, 744, 827, 829]}, "dispersion_cm-1": {"(ζ, 0, 0)": {"ζ = 0": [-102, 0, 0, 0, 31, 114, 120, 133, 160, 182, 190, 191, 257, 257, 282, 287, 321, 368, 448, 473, 502, 529, 690, 708, 773, 820, 824], "ζ = 1/2*": [-106, 18, 50, 54, 89, 94, 108, 124, 139, 173, 202, 213, 222, 254, 277, 281, 345, 352, 449, 481, 493, 528, 674, 690, 751, 825, 831], "ζ = 7/12*": [-106, 21, 55, 57, 81, 103, 105, 123, 142, 171, 201, 211, 216, 255, 277, 282, 346, 349, 452, 483, 491, 528, 664, 690, 749, 826, 831], "ζ = 1": [-103, 39, 48, 65, 68, 96, 99, 140, 166, 169, 180, 181, 214, 259, 279, 286, 332, 356, 466, 483, 490, 528, 632, 690, 744, 827, 829]}, "(0, ζ, 0)": {"ζ = 0": [-42, 0, 0, 0, 25, 92, 114, 133, 147, 182, 190, 219, 257, 282, 283, 287, 317, 360, 448, 473, 502, 614, 690, 708, 741, 779, 820], "ζ = 1/2*": [-151, 48, 59, 87, 102, 110, 126, 153, 170, 173, 193, 220, 235, 257, 329, 331, 347, 386, 409, 422, 473, 620, 663, 688, 717, 846, 855], "ζ = 1": [-103, 39, 48, 65, 68, 96, 99, 140, 166, 169, 180, 181, 214, 259, 279, 286, 332, 356, 466, 483, 490, 528, 632, 690, 744, 827, 829]}, "(0, 0, ζ)": {"ζ = 0": [-102, 0, 0, 0, 81, 114, 133, 145, 160, 182, 187, 190, 257, 257, 282, 287, 297, 367, 473, 502, 517, 529, 665, 690, 708, 820, 841], "ζ = 1/4*": [-110, 27, 29, 46, 74, 112, 128, 135, 148, 178, 203, 211, 251, 256, 281, 283, 300, 375, 463, 500, 529, 529, 667, 690, 702, 818, 842], "ζ = 1/2": [-117, 42, 54, 57, 69, 105, 120, 123, 151, 178, 223, 224, 236, 253, 281, 282, 301, 383, 452, 499, 529, 540, 673, 690, 693, 816, 844]}}, "density_of_states": {"bin_width_cm-1": 50, "percent_of_modes": [4, 11, 9, 13, 8, 6, 6, 5, 4, 6, 1, 1, 2, 8, 3, 1, 6, 1], "percent_imaginary": 3.7}, "mean_frequency_cm-1": null, "zero_point_energy_meV_per_atom": null, "vibrational_entropy_J_per_K_mol_atoms": null, "isochoric_heat_capacity_J_per_K_mol_atoms": null}, "ground_state": {"method": "r²SCAN", "program": "our DFT code", "energy_above_hull_meV_per_atom": 108, "magnetic_order": "none"}, "notes_on_the_results": {"notes": ["There are imaginary modes at 6 of the 6 wavevectors that were calculated. The lowest calculated mode is 160i cm⁻¹ at q = (1/2, 1/2, 1/2). It has 89% of its kinetic energy on O. O moves furthest. So the crystal would distort at 0 K, unless zero-point motion prevents it. Heat can make such a structure stable, which harmonic phonons can't show.", "The sums over the modes don't count as values, since they need every mode to be real. With every imaginary mode, which is 3.7% of all, taken as a real one of the same size, the sums over the zone give a mean frequency of 334 cm⁻¹, a zero-point energy of 62.1 meV per atom, and at 298 K an entropy of 24.4 and a heat capacity of 19.4 J/(K·mol of atoms). The lowest gap in the spectrum runs from 394 to 407 cm⁻¹.", "The remaining notes are on the crystal's structure and ground state.", "The crystal lies 108 meV per atom above another structure of this formula, one from the Materials Project in space group C2/c."]}, "run_times": {"this_property": ["Our DFT code, r²SCAN single point, 21 runs (9 atoms, 160 k-points): 11 to 22 s each on 4 vCPUs (AMD EPYC), summing to 6.1 min.", "Our DFT code, r²SCAN single point, 60 runs (18 atoms, 80 k-points): 7 to 15 s each on 16 vCPUs (AMD EPYC), summing to 11 min.", "Our DFT code, r²SCAN DFPT permittivity and Born charges with their ground state (9 atoms, 120 k-points, further k-points of its own for the field's response): 12 s on 16 vCPUs (AMD EPYC).", "phonopy, phonon spectrum and thermal properties from given force constants (9 atoms): 4 s on 4 vCPUs (AMD EPYC).", "phonopy, phonon density of states from given force constants (9 atoms): 2 s on 4 vCPUs (AMD EPYC).", "phonopy, phonon dispersion from given force constants (9 atoms): 2 s on 4 vCPUs (AMD EPYC).", "Together these used 3.3 vCPU-hours."]}}